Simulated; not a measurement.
{"formula": "SrCuSeF", "space_group": "P4/nmm", "property": "Seebeck coefficient against doping and temperature", "of": {"carriers": "holes"}, "method": {"name": "Boltzmann equation at a constant relaxation time, on r²SCAN's bands with spin–orbit coupling", "program": "The DFT code and BoltzTraP2 26.3.1", "known_error": "In our only tests with gaps over 1 eV in r²SCAN, on three oxides and TiCoSb, whose gaps reach 2.2 eV, it fell short of all 14 measured coefficients, typically by a third. Our checks add no k-points between the lines that a note describes, so a value can occasionally be off by several times what they show, above all where many bands cross near an edge, as in a supercell."}, "notes": ["Each mass is that of one parabolic band with as many holes and the same conductivity or Seebeck coefficient.", "While one sign of carrier conducts, the coefficient depends on how the relaxation time changes with energy, and not on its length. The second set of values has scattering in proportion to the density of states, which in doped crystals missed measurements by more, nearly always falling short, and sometimes had the wrong sign.", "The highest power factor is sought among the dopings of 10¹⁷ to 10²¹ per cm³ that give the coefficient the carriers' own sign, and leave the Fermi level within 0.5 eV of the gap.", "Doping only moves the Fermi level in the static crystal's bands, which is crude at 10²¹ per cm³. Phonon drag and polarons are left out, and whether the crystal can be so doped or so heated isn't calculated.", "The remaining notes are on the crystal's structure and ground state.", "r²SCAN puts Cu's and Ag's filled d levels too high, so such a compound's gap is typically 0.6 to 1.1 eV too narrow, and can close."], "caution": "Some of these results are doubtful; see the notes after them.", "values": {"net_doping_per_cm3": [1e+18, 1e+19, 1e+20, 1e+21], "seebeck_coefficient_microvolt_per_K": {"300 K": [589, 392, 209, 71], "600 K": [690, 492, 297, 117], "900 K": [734, 536, 339, 147]}, "seebeck_coefficient_with_scattering_by_density_of_states_microvolt_per_K": {"300 K": [525, 328, 148, 55], "600 K": [634, 436, 245, 90], "900 K": [688, 491, 296, 116]}, "seebeck_coefficient_by_axis_microvolt_per_K": {"a": {"300 K": [589, 392, 209, 71], "600 K": [690, 492, 297, 117], "900 K": [734, 536, 339, 147]}, "c": {"300 K": [517, 322, 167, null], "600 K": [737, 540, 358, 205], "900 K": [817, 622, 426, 232]}}, "conductivity_over_relaxation_time_1e18_per_ohm_m_s": {"300 K": [0.023, 0.23, 2.2, 20], "600 K": [0.02, 0.2, 2.0, 19], "900 K": [0.019, 0.19, 1.8, 17]}, "conductivity_over_relaxation_time_by_axis_1e18_per_ohm_m_s": {"a": {"300 K": [0.035, 0.34, 3.3, 30], "600 K": [0.031, 0.31, 3.0, 28], "900 K": [0.028, 0.28, 2.8, 25]}, "c": {"300 K": [0.00016, 0.0016, 0.011, null], "600 K": [0.00012, 0.0012, 0.012, 0.16], "900 K": [0.00016, 0.0016, 0.016, 0.2]}}, "undoped_seebeck_coefficient_microvolt_per_K": {"900 K": -596}, "undoped_seebeck_coefficient_with_scattering_by_density_of_states_microvolt_per_K": {"900 K": -945}, "undoped_seebeck_coefficient_by_axis_microvolt_per_K": {"a": {"900 K": -486}, "c": {"900 K": -1021}}, "undoped_conductivity_over_relaxation_time_1e18_per_ohm_m_s": {"900 K": 0.00018}, "undoped_conductivity_over_relaxation_time_by_axis_1e18_per_ohm_m_s": {"a": {"900 K": 0.00021}, "c": {"900 K": 0.00011}}, "undoped_carriers_of_each_sign_per_cm3": {"900 K": 1800000000000000.0}, "fermi_level_below_the_valence_band_top_eV": {"300 K": [-0.11, -0.05, 0.02, 0.14], "600 K": [-0.29, -0.17, -0.04, 0.13], "900 K": [-0.48, -0.3, -0.12, 0.1]}, "conductivity_mass_in_electron_masses": {"300 K": [1.2, 1.2, 1.3, 1.4], "600 K": [1.4, 1.4, 1.4, 1.5], "900 K": [1.5, 1.5, 1.5, 1.7]}, "seebeck_mass_in_electron_masses": {"300 K": [2.1, 2.1, 2.2, 2.5], "600 K": [2.3, 2.3, 2.3, 2.2], "900 K": [2.2, 2.2, 2.1, 2.0]}, "highest_power_factor_over_relaxation_time_1e10_W_per_m_K2_s": {"300 K": 13, "600 K": 28, "900 K": 38}, "doping_at_that_power_factor_per_cm3": {"300 K": 5e+20, "600 K": 6e+20, "900 K": 7e+20}, "seebeck_coefficient_at_that_power_factor_microvolt_per_K": {"300 K": 116, "600 K": 160, "900 K": 175}, "gap_of_these_bands_eV": 1.71}, "structure": {"origin_choice": 2, "cell": {"a": 4.05, "c": 8.846}, "sites": [["Sr", "2c", 0.25, 0.25, 0.3392], ["Cu", "2a", 0.75, 0.25, 0], ["Se", "2c", 0.25, 0.25, 0.8318], ["F", "2b", 0.75, 0.25, 0.5]], "relaxed_in": "r²SCAN", "starting_structure": "a calculated one from the Materials Project"}, "ground_state": {"method": "r²SCAN", "program": "dft", "energy_above_hull_meV_per_atom": 0, "magnetic_order": "none"}, "notes_on_the_results": {"notes": ["The bands have a gap of 1.71 eV, against a gap of 1.75 eV without spin–orbit coupling.", "Within 0.3 eV of their top, the valence bands have maxima at Γ (one valley) and at Γ (one valley, 0.08 eV lower).", "The sums count the calculated bands' states within 1.2 eV of the band edges, with BoltzTraP2's limit on the Fermi function's argument (fd._FD_XMAX) set to 60. For the second set, our script finds the mean squared velocity at each energy in bins of 0.005 meV, on up to eight randomly shifted k-meshes.", "BoltzTraP2 interpolated the bands from 282 k-points that symmetry leaves distinct, and misses further points near the edges by about 1 meV. The crystal's lattice planes lie up to 8.8 Å apart, so each k-point near a band edge was put on a line of 12 across the zone, at right angles to those planes. As a check, the sums were repeated with lines of half as many, and with a Fourier series that is smoother from one line to the next, each time with other random shifts. That changes the given tables of Seebeck coefficients and conductivities by 5% or less, with a coefficient's size taken as at least 86 μV/K and at most 500. Any that it changes by over 5%, or doesn't give, is null, as is an axis's coefficient wherever its conductivity is. So is any mass or power factor that rests on one, or itself changes by over 10%, or whose best doping isn't settled.", "The undoped values hang on the gap, and the coefficient above all on the assumption that electrons and holes have the same relaxation time. At 900 K they hold only for a perfect crystal, since a real one's defects can outnumber so few carriers. At 300 and 600 K so few carriers cross the gap that they aren't given.", "The values without an axis are for grains of all orientations side by side. It can conduct under 5% as well along c as it does at best, so the coefficient there is of little use."]}, "run_times": {"this_property": ["r²SCAN+SOC single point with band energies, 3 runs (8 atoms, 64 k-points): from 12 s (bands at 57 k-points) to 13 s (bands at 64 k-points) on 16 vCPUs (AMD EPYC), summing to 38 s.", "r²SCAN+SOC single point with band energies (8 atoms, 64 k-points, bands at 151 k-points): 58 s on 4 vCPUs (Intel Xeon).", "BoltzTraP2, band interpolation and Boltzmann transport, 3 runs (8 atoms, 8 bands): from 13 s (282 irreducible k-points) to 17 s (208 irreducible k-points) on 4 vCPUs (AMD EPYC), summing to 46 s.", "BoltzTraP2, band interpolation and search for valleys (8 atoms, 8 bands, 137 irreducible k-points): 3 s on 4 vCPUs (AMD EPYC).", "Together these used 17 vCPU-minutes."]}}